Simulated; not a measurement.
{"formula": "TiMo5", "space_group": "Cmmm", "property": "plasma frequency and Fermi velocity", "method": {"name": "r²SCAN", "program": "The DFT code and BoltzTraP2 26.3.1", "known_error": "In our tests on 28 metals, its plasma frequencies missed the measured ones by 13% in the median and were mostly too high, most of all in the magnets Fe and FeSn, at 1.7 and 2.6 times the measured."}, "notes": ["BoltzTraP2 interpolated the bands from 908 irreducible k-points. The sums over the Fermi surface are at 300 K, without spin–orbit coupling. The plasma frequency is Drude's, unscreened. All electrons are taken to have one mean free path λ, which isn't calculated. Correlations that make electrons heavier are left out."], "caution": "The crystal's structure or ground state is in some doubt; see the notes after the results.", "values": {"plasma_frequency_eV": 6.95, "rms_fermi_velocity_1e5_m_per_s": 7.2, "resistivity_times_mean_free_path_1e-16_ohm_m2": 7.81, "lowest_plasma_frequency_eV": 6.78, "highest_plasma_frequency_eV": 7.14, "resistivity_times_mean_free_path_along_best_axis_1e-16_ohm_m2": 7.69, "resistivity_times_mean_free_path_along_worst_axis_1e-16_ohm_m2": 7.94}, "structure": {"cell": {"a": 4.458, "b": 13.348, "c": 3.146}, "sites": [["Ti", "2a", 0, 0, 0], ["Mo", "2c", 0.5, 0, 0.5], ["Mo", "4i", 0, 0.3344, 0], ["Mo", "4j", 0, 0.1689, 0.5]], "relaxed_in": "r²SCAN", "starting_structure": "a calculated one from the Alexandria database"}, "ground_state": {"method": "r²SCAN", "program": "dft", "energy_above_hull_meV_per_atom": 28, "magnetic_order": "none"}, "notes_on_the_results": {"notes": ["The plasma frequency is 7.14 eV along c, 6.92 along a and 6.78 along b, with a root mean square of 6.95. On their own k-mesh, these sums have 0.56 states per eV and atom at the Fermi level.", "The resistivity times λ is 7.69 × 10⁻¹⁶ Ω m² along a, 7.79 along c and 7.94 along b, with a harmonic mean of 7.81.", "The remaining notes are on the crystal's structure and ground state.", "Another structure of this formula, one from OQMD in space group C2/m, lies 25 meV per atom below the crystal."]}, "run_times": {"this_property": ["r²SCAN single point with band energies, 3 runs (6 atoms, 486 k-points): from 18 s (bands at 149 k-points) to 34 s (bands at 320 k-points) on 4 vCPUs (Intel Xeon), summing to 79 s.", "r²SCAN single point with band energies, 2 runs (6 atoms, 486 k-points): 9 s (bands at 351 k-points) and 9 s (bands at 908 k-points) on 16 vCPUs (AMD EPYC).", "BoltzTraP2, band interpolation and Boltzmann transport, 3 runs (6 atoms, 8 bands): from 32 s (149 irreducible k-points) to 39 s (908 irreducible k-points) on 4 vCPUs (AMD EPYC), summing to 1.8 min.", "Together these used 17 vCPU-minutes."]}}